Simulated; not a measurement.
{"formula": "Na4SrSb2", "space_group": "R-3m", "property": "refractive index and optical absorption", "method": {"name": "r²SCAN+rVV10 by independent particles, moved to HSE06's gap, without excitons, local fields, phonons or spin–orbit coupling", "program": "dft", "known_error": "In our tests on 54 crystals with direct gaps over 1.2 eV, it missed the refractive index measured below the gap by 3% on average, while Abbe numbers were about a quarter too high, and absorption near the edge was often only half the measured."}, "notes": ["If p, d or f levels of Sb form a band edge, spin–orbit coupling mixes them, which can shrink the spread between polarisations.", "The onsets share the error of HSE06's gap. In our tests on 150 semiconductors to which it gave 1 to 4 eV, HSE06 missed the measured gap by 0.3 eV on average, and was up to about 1 eV too narrow in ionic ones.", "The remaining notes are on the crystal's structure and ground state.", "The gap in r²SCAN+rVV10 is typically 20 to 30% too narrow, by our tests.", "With spin–orbit coupling a gap in r²SCAN+rVV10 is usually too narrow, so it needn't be nearer the real one than the gap without."], "caution": "Some of these results are doubtful; see the notes after them.", "values": {"refractive_index_at_long_wavelengths": 2.85, "electronic_permittivity": 8.13, "refractive_index_at_589_nm": 3.68, "refractive_index_at_589_nm_by_polarisation": {"across c": 3.69, "along c": 3.68}, "birefringence_at_long_wavelengths": 0.034, "birefringence_at_589_nm": 0.008, "abbe_number": null, "onset_of_direct_absorption_at_1_per_μm_eV": 1.47, "onset_above_band_gap_eV": 0.14, "onset_of_direct_absorption_at_10_per_μm_eV": 2.26, "direct_absorption_at_589_nm_per_μm": 6.7, "efficiency_of_an_ideal_solar_cell_0.5_μm_thick_by_direct_absorption_percent": 29.2}, "structure": {"cell": {"a": 5.233, "c": 26.063}, "sites": [["Na", "6c", 0, 0, 0.1372], ["Na", "6c", 0, 0, 0.4066], ["Sr", "3a", 0, 0, 0], ["Sb", "6c", 0, 0, 0.2587]], "relaxed_in": "r²SCAN+rVV10", "starting_structure": "a calculated one from the Alexandria database"}, "ground_state": {"method": "r²SCAN+rVV10", "program": "dft", "energy_above_hull_meV_per_atom": 29, "magnetic_order": "none"}, "notes_on_the_results": {"notes": ["Every transition is moved up by 0.03 eV, which makes the least direct gap 1.35 eV, as in HSE06. The band gap in HSE06 is 1.33 eV, and without phonons nothing is absorbed between the two.", "The transition across r²SCAN+rVV10's least direct gap, at Γ, is allowed: its Kane energy 2|p|²/m is 3.56 eV, as a mean over polarisations (0.00 across c and 11 along c). Another strong transition lies only 0.12 eV higher, and isn't counted.", "Some polarisation reaches 1 per μm at 1.38 eV, and at 1.52 eV all of them do, a spread of 0.14 eV. By axis, it is first reached at 1.52 eV across c and 1.38 eV along c.", "Up to 8 eV, the mean ε₂, smoothed by 0.1 eV, has a peak of 16 at 2.9 eV.", "Light of 589 nm lies above the direct gap, so the index there is the real part of a complex one, which we haven't tested and which can change fast with the wavelength. The mean index rises by 0.8015 from 656 to 486 nm, for an Abbe number of 3.4, which doesn't count, since the crystal absorbs at or near those wavelengths.", "Sunlight (AM1.5G) offers 35.2 mA/cm² above the band gap of 1.33 eV, of which a film 500 nm thick on a mirror, with no reflection at its front, absorbs 30.8. With only the radiative loss of a perfect absorber with that gap, a film's efficiency would be 29.2%.", "Spin–orbit coupling, which is left out, narrows the least direct gap by 0.15 eV, and may move the onsets by as much. The absorption at 589 nm could then be much stronger."]}, "run_times": {"this_property": ["HSE06 single point with band energies (7 atoms, 75 k-points, bands at 3 k-points): 24 s on 16 vCPUs (Intel Xeon).", "r²SCAN+rVV10 single point with independent-particle optics (7 atoms, 108 k-points, 80 bands, k·p interpolation between the k-points): 47 s on 4 vCPUs (Intel Xeon).", "r²SCAN+rVV10 single point with independent-particle optics (7 atoms, 108 k-points, 1 k-point for the optics, 17 empty bands): 23 s on 4 vCPUs (Intel Xeon).", "Together these used 11 vCPU-minutes."]}}